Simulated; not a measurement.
{"formula": "AgSiF5", "space_group": "C2/c", "property": "elastic stiffness", "method": {"name": "r²SCAN, from the stresses under small strains with the atoms relaxed, at 0 K", "program": "dft", "known_error": "In our tests of r²SCAN on semiconductors and insulators without moments, the bulk modulus was typically 6% from the measured one (167 crystals), and the shear modulus 4%, mostly too high (57)."}, "notes": ["The remaining notes are on the crystal's structure and ground state.", "r²SCAN puts Cu's and Ag's filled d levels too high, so such a compound's gap is typically 1 to 2 eV too narrow, and can close."], "caution": "Some of these results are doubtful; see the notes after them.", "values": {"bulk_modulus_GPa": null, "shear_modulus_GPa": null, "young_modulus_GPa": null, "poisson_ratio": null, "elastically_stable": null, "elastic_constants_GPa": null, "density_g_per_cm3": 4.23}, "structure": {"cell": {"a": 8.419, "b": 6.61, "c": 7.034, "beta": 112.15}, "sites": [["Ag", "4e", 0, 0.4816, 0.25], ["Si", "4a", 0, 0, 0], ["F", "4e", 0, 0.053, 0.25], ["F", "8f", 0.0684, 0.2349, -0.0064], ["F", "8f", 0.1998, 0.0803, 0.6046]], "relaxed_in": "r²SCAN", "starting_structure": "a calculated one from the Alexandria database"}, "ground_state": {"method": "r²SCAN", "program": "dft", "energy_above_hull_meV_per_atom": 40, "magnetic_order": "none"}, "notes_on_the_results": {"notes": ["A strain of about 1% moves atoms by up to 0.68 Å, and that cell ends about 6 meV per atom below the relaxed crystal. So the crystal is unstable, or only a small barrier keeps it from a lower structure, and there are no reliable elastic constants. Atoms of the site F3, counting that element's sites in the structure's order, move furthest, one of them roughly along [01−1], under the strain ε₅ = −1.5%, ε₆ = +1.5% (x along a and y in the plane of a and b).", "A linear fit to the stresses all the same gives, in GPa, C₁₁ = 50.4, C₁₂ = 4.9, C₁₃ = 16.2, C₂₂ = 29.6, C₂₃ = 12.5, C₃₃ = 65.6, C₄₄ = −1.7, C₅₅ = 22.7, C₆₆ = −13.9, C₁₅ = 9.7, C₂₅ = −9.0, C₃₅ = −26.9, C₄₆ = 17.0 (atoms relaxed under strains of about 1%, x along a and y in the plane of a and b). By those the crystal would be mechanically unstable, but such a fit can't show that it is. These numbers may be far off, and don't count as results.", "That fit includes the lower structure's stress, so its numbers aren't this crystal's."]}, "run_times": {"this_property": ["r²SCAN relaxation in a fixed cell for the elastic constants, 8 runs (14 atoms, 128 k-points): from 12 s (5 steps) to 41 s (11 steps) on 16 vCPUs (AMD EPYC), summing to 3.3 min."]}}